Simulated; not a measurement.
{"formula": "Hf2Co3Pt3", "space_group": "Pmmm", "property": "relaxed structure and formation energy", "method": {"name": "r²SCAN", "program": "dft", "known_error": "On magnetic metals in our tests, it missed measured formation enthalpies by 0.08 eV per atom and volumes by 2% on average. Its competing phases and elements may have used any of our builds. Put on one zero, their energies agreed within 0.13 meV per atom in nine of ten, but about one magnetic run in fifty ended in another state."}, "notes": ["A learned potential took the relaxation's first steps, and DFT finished it. No distortion of lower symmetry was looked for, except any that an order of spins or orbitals brings, so the crystal may be unstable against one.", "The values with spin–orbit coupling rest on a further run, with no atom moved and the spins started along c. All the others leave it out.", "The hull is built from a list of measured and predicted phases of these elements, in the same method. Most of those were relaxed by a learned potential and then loosely by DFT, which in a few left the potential's cell as it was.", "In our tests the cohesive energies of 22 transition metals missed by 0.4 eV per atom on average, and a compound carries its elements' errors in proportion.", "The states at the Fermi level are averaged over about 0.1 eV.", "A label such as Co1 counts that element's sites, in the structure's order.", "The formation energy is relative to hcp Hf, ferromagnetic fcc Co (lower in r²SCAN than its usual form) and fcc Pt.", "Our list of phases has no other structure of this formula, so none was compared.", "r²SCAN puts the magnetic metals Cr, Fe and Co too low in energy beside many of their compounds, so one that has been made can seem unstable, most of all where that element is among its competing phases. In our tests, the formation energies of CoSb, Co₂P, Zr₂Co, HfCo₂, FeGe, FeSi and Cr₃Si lay about 0.1 to 0.2 eV per atom above measured ones, but those of Pt's alloys with Cr or Fe (CrPt₃, FePt, FePt₃ and Fe₃Pt) lay about as far below.", "r²SCAN can give a metal moments that are too large, or that the real one lacks, and can choose the wrong order."], "values": {"formation_energy_eV_per_atom": -0.688, "energy_above_hull_meV_per_atom": 60, "cohesive_energy_eV_per_atom": 6.18, "band_gap_eV": 0.0, "states_at_fermi_level_per_eV_per_atom": 0.29, "unenhanced_sommerfeld_coefficient_mJ_per_K2_per_mol_of_atoms": 0.69, "density_g_per_cm3": 16.02, "volume_Å3_per_atom": 14.5, "magnetic_order": "ferromagnetic", "kind_of_order_is_decided_in_this_method": true, "net_moment_μB_per_formula_unit": 2.7, "formation_energy_with_spin_orbit_eV_per_atom": -0.684, "band_gap_with_spin_orbit_eV": 0.0, "states_at_fermi_level_with_spin_orbit_per_eV_per_atom": 0.3, "dimensions_of_bonding": 3, "is_polar": false, "nearest_neighbours_Å": {"Hf–Co": 2.68, "Co–Pt": 2.7}, "neighbours": {"Hf": "6 Co (4 at 2.68 and 2 at 2.79 Å) and 6 Pt (4 at 2.74 and 2 at 2.79 Å) [cuboctahedron]", "Co1": "4 Hf at 2.68 Å, 4 Pt at 2.70 Å and 4 Co at 2.74 Å [cuboctahedron]", "Co2": "4 Hf at 2.68 Å, 4 Pt at 2.70 Å and 4 Co at 2.74 Å [cuboctahedron]", "Co3": "8 Pt (4 at 2.74 and 4 at 2.78 Å) and 4 Hf at 2.79 Å [cuboctahedron]", "Pt1": "4 Co at 2.74 Å, 4 Pt at 2.77 Å and 4 Hf at 2.79 Å [cuboctahedron]", "Pt2": "6 Co (4 at 2.70 and 2 at 2.78 Å), 4 Hf at 2.74 Å and 2 Pt at 2.77 Å [cuboctahedron]"}, "shortest_distances_of_other_pairs_Å": {"Hf–Hf": 3.7}, "lowest_mixture_of_other_formulas": [{"formula": "Hf7Pt10", "space_group": "Cmce", "share_of_atoms": 0.58, "formation_energy_eV_per_atom": -1.201, "structure_is_by_analogy": true}, {"formula": "Co", "share_of_atoms": 0.375}, {"formula": "HfPt3", "space_group": "P6_3/mmc", "share_of_atoms": 0.045, "formation_energy_eV_per_atom": -1.15, "structure_is_from": "the Materials Project"}], "energy_above_that_mixture_meV_per_atom": 60}, "structure": {"cell": {"a": 3.879, "b": 3.876, "c": 7.717}, "sites": [["Hf", "2q", 0, 0, 0.2396], ["Co", "1b", 0.5, 0, 0], ["Co", "1e", 0, 0.5, 0], ["Co", "1g", 0, 0.5, 0.5], ["Pt", "1d", 0.5, 0, 0.5], ["Pt", "2t", 0.5, 0.5, 0.2428]], "relaxed_in": "r²SCAN", "before_relaxation": {"source": "a guess, made by putting other elements into a known structure and scaling its cell", "space_group": "Pmmm", "cell": {"a": 3.865, "b": 3.899, "c": 7.702}, "sites": [["Hf", "2q", 0, 0, 0.2366], ["Co", "1b", 0.5, 0, 0], ["Co", "1e", 0, 0.5, 0], ["Co", "1g", 0, 0.5, 0.5], ["Pt", "1d", 0.5, 0, 0.5], ["Pt", "2t", 0.5, 0.5, 0.2407]]}}, "run_times": {"relaxation_and_ground_state": ["The learned potential PET-OMat, first guess at the structure, which DFT may not use (8 atoms): 9 s on 4 vCPUs (Intel Xeon).", "r²SCAN single point, 9 runs (8 atoms): from 14 s (294 k-points, light settings) to 32 s (294 k-points, spin-polarised, light settings) on 4 vCPUs, summing to 3.5 min.", "r²SCAN single point, 13 runs (spin-polarised): from 20 s (16 atoms, 150 k-points, light settings) to 85 s (16 atoms, 160 k-points, light settings) on 16 vCPUs, summing to 8.5 min.", "r²SCAN relaxation, 4 runs (spin-polarised): from 15 s (8 atoms, 320 k-points, 5 steps) to 2.1 min (16 atoms, 392 k-points, 4 steps) on 16 vCPUs (AMD EPYC), summing to 3.6 min.", "r²SCAN single point with band energies (8 atoms, 800 k-points, bands at 330 k-points, spin-polarised): 29 s on 16 vCPUs (AMD EPYC).", "r²SCAN single point with density of states (8 atoms, 160 k-points, 1,280-point k-mesh for the density of states, spin-polarised): 13 s on 16 vCPUs (AMD EPYC).", "r²SCAN+SOC single point with density of states (8 atoms, 160 k-points, 1,280-point k-mesh for the density of states): 43 s on 16 vCPUs (AMD EPYC).", "Together these used 3.9 vCPU-hours."]}}